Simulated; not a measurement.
{"formula": "SeS", "space_group": "C2", "property": "Bader charges", "method": {"name": "r²SCAN+rVV10, with Bader's analysis of the density", "program": "our DFT code", "known_error": "In our tests on over 100 crystals, our DFT code's and VASP's mean charges of an element differed by 0.01 e in the median, and by about 0.3 e at most, in perchlorates, where our DFT code's match a calculation with all the electrons."}, "notes": ["A Bader charge is not an oxidation state: in a salt it's usually smaller, and in an alloy it also counts how the atoms share the space.", "Our own script averages the atoms' charges, and gives any maximum of the density on a bond between two like atoms of a non-metal or metalloid to those atoms.", "The remaining notes are on the crystal's structure and ground state.", "The gap in r²SCAN+rVV10 is typically 20 to 30% too narrow, by our tests."], "caution": "The crystal's structure or ground state is in some doubt; see the notes after the results.", "structure": {"cell": {"a": 8.059, "b": 5.379, "c": 5.013, "beta": 89.93}, "sites": [["Se", "4c", 0.1086, 0, 0.1683], ["S", "4c", 0.0966, 0.3586, 0.3541]], "relaxed_in": "r²SCAN+rVV10", "starting_structure": "a calculated one from the Alexandria database"}, "values": {"mean_charges_e": {"Se": 0.15, "S": -0.15}, "mean_basin_volumes_Å3": {"Se": 28.7, "S": 25.6}}, "ground_state": {"method": "r²SCAN+rVV10", "program": "our DFT code", "energy_above_hull_meV_per_atom": 56, "magnetic_order": "none"}, "notes_on_the_results": {"notes": ["The remaining notes are on the crystal's structure and ground state.", "The crystal's relaxation moved far from the starting structure.", "Another structure of this formula, one built by analogy with a form of TeSe, in space group P1, lies 13 meV per atom below the crystal."]}, "run_times": {"this_property": ["Our DFT code, r²SCAN+rVV10 single point with Bader charges (4 atoms, 360 k-points): 12 s on 4 vCPUs (AMD EPYC)."]}}